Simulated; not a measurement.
{"formula": "Y5NiSb2", "space_group": "Pnma", "property": "Mössbauer parameters", "of": {"nucleus": "121Sb"}, "method": {"name": "r²SCAN+rVV10", "program": "dft", "known_error": "In our tests its isomer shifts missed 16 measured ones by 0.5 mm/s on average, and its quadrupole couplings missed 83 measured ones of various elements, three of them Sb's, by 10% in the median."}, "notes": ["The parameters are for atoms at rest. Velocities are for the γ ray of 37.13 keV. The coupling is eQVzz, for the ground level's tabulated quadrupole moment Q of −543 mb (Stone, IAEA, INDC(NDS)-0833, 2021).", "The hyperfine field rests on the calculated magnetic order, leaves out its orbital and dipolar parts, and isn't given as a value. At Sb in Pd₂MnSb it was 15% too large (Phys. Rev. C 13, OSTI 7362589).", "The isomer shift is against InSb, from the density at the nucleus by a straight line that is fitted to the measured shifts of 16 sites. In our tests that line put InSb itself at +0.47 mm/s, and not at zero. How well it ranks similar crystals hasn't been tested.", "Spin–orbit coupling is left out, which can move the gradients at and beside Sb. In our tests it moved some heavy elements' by next to nothing, and Bi's in Bi₂Se₃ by over half.", "The gradients are those of the magnetic state, whose order, uneven filling of the orbitals or slight distortion can give a site a gradient or an asymmetry that the structure's symmetry forbids."], "caution": "The crystal's structure or ground state is in some doubt; see the notes after the results.", "structure": {"cell": {"a": 12.14, "b": 8.745, "c": 7.96}, "sites": [["Y", "4c", 0.0009, 0.25, 0.0434], ["Y", "4c", 0.1927, 0.25, 0.6301], ["Y", "4c", 0.2944, 0.25, 0.1601], ["Y", "8d", 0.0675, 0.5371, 0.3201], ["Ni", "4c", 0.0113, 0.25, 0.4267], ["Sb", "8d", 0.1734, 0.0071, 0.9339]], "relaxed_in": "r²SCAN+rVV10", "starting_structure": "a guess, made by putting other elements into another crystal's structure, and relaxing or resizing it with learned potentials"}, "values": {"sites": {"Sb": {"isomer_shift_mm_per_s": 1.78, "quadrupole_coupling_mm_per_s": 2.51, "Vzz_1e21_V_per_m2": -5.72, "asymmetry": 0.77, "Vzz_axis": "at 43° to its shortest bond (to Y)", "contact_hyperfine_field_T": null}}}, "ground_state": {"method": "r²SCAN+rVV10", "program": "dft", "energy_above_hull_meV_per_atom": 0, "magnetic_order": "ferromagnetic", "kind_of_order_is_decided_in_this_method": false}, "notes_on_the_results": {"notes": ["At Sb the calculation gives a contact hyperfine field of −1.4 T, counted as positive along the crystal's net spin moment.", "By Löwdin's projections, Sb's valence shell holds 1.49 s and 3.96 p electrons, of which the p orbital along the axis of Vzz holds 1.33 electrons, and the two across it 1.32 each on average. These counts move charge from anions to cations, so they compare only between sites with like neighbours, and to about 0.03 electron. In our tests an imbalance of under 0.2 electron followed the gradient poorly. In a few test crystals an s electron was worth about −19 mm/s of shift, and a p electron +1.", "The remaining notes are on the crystal's structure and ground state.", "DFT often gives a metal weak moments that the real one lacks, so this one's may not be real."]}, "run_times": {"this_property": ["r²SCAN+rVV10 single point with electric field gradients, 2 runs (32 atoms, spin-polarised): 3.1 min (72 k-points) and 3.6 min (120 k-points) on 16 vCPUs.", "r²SCAN+rVV10 single point (32 atoms, 120 k-points, spin-polarised): 5.4 min on 16 vCPUs (Intel Xeon).", "Together these used 3.2 vCPU-hours."]}}